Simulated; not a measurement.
{"formula": "KBa4Np3O12", "space_group": "Im-3m", "property": "refractive index and optical absorption", "method": {"name": "r²SCAN by independent particles, moved to HSE06's gap, without excitons, local fields, phonons or spin–orbit coupling", "program": "dft", "known_error": "We have no test on magnets, and in our tests on 54 other crystals with direct gaps over 1.2 eV, it missed the refractive index measured below the gap by 3% on average."}, "notes": ["Spin–orbit coupling, which is left out, splits a partly filled f shell, and may change the gap and this spectrum markedly.", "The onsets share the error of HSE06's gap. We have no test on such magnets, and in our tests on four magnetic dioxides of actinides HSE06 missed the measured gap by 0.3 eV on average.", "The remaining notes are on the crystal's structure and ground state.", "A partly filled 5f shell has several states in r²SCAN, and a calculation can end in one that is up to 0.1 eV per atom above the lowest, with another gap and another ranking of the magnetic orders.", "The ground state's moments on neptunium are the spins alone, without the orbital moments that spin–orbit coupling brings. The real moments on neptunium, and their order, may be quite different, or they may vanish.", "r²SCAN puts the filled 5f levels of neptunium too high and the empty ones too low, so the real gap may be much wider than r²SCAN's, as it was by 1.5 to 2 eV in our tests of three dioxides.", "With spin–orbit coupling a gap in r²SCAN is usually too narrow, so it needn't be nearer the real one than the gap without.", "r²SCAN can choose the wrong magnetic order, or give one to a crystal that really has none."], "caution": "Some of these results are doubtful; see the notes after them.", "values": {"refractive_index_at_long_wavelengths": 1.95, "electronic_permittivity": 3.81, "refractive_index_at_589_nm": 2.0, "abbe_number": 23, "onset_of_direct_absorption_at_1_per_μm_eV": 3.18, "onset_above_band_gap_eV": 0.02, "onset_of_direct_absorption_at_10_per_μm_eV": 3.38, "direct_absorption_at_589_nm_per_μm": 0, "efficiency_of_an_ideal_solar_cell_0.5_μm_thick_by_direct_absorption_percent": 2.9}, "structure": {"cell": {"a": 8.851}, "sites": [["K", "2a", 0, 0, 0], ["Ba", "8c", 0.25, 0.25, 0.25], ["Np", "6b", 0, 0.5, 0.5], ["O", "12d", 0.25, 0, 0.5], ["O", "12e", 0.2776, 0, 0]], "relaxed_in": "r²SCAN", "starting_structure": "a calculated one from the Alexandria database"}, "ground_state": {"method": "r²SCAN", "program": "dft", "energy_above_hull_meV_per_atom": 40, "magnetic_order": "antiferromagnetic"}, "notes_on_the_results": {"notes": ["Every transition is moved up by 2.23 eV, which makes the least direct gap 3.16 eV, as in HSE06. That is also its band gap, to within 0.02 eV. The calculated cell, of 40 atoms, is nearly 8 copies of a smaller one, whose bands it folds together, so the least direct gap here may be an indirect gap of that smaller cell.", "The transition across r²SCAN's least direct gap is forbidden or nearly so: its Kane energy 2|p|²/m is under 0.01 eV. No transition at that point up to 3.0 eV higher has a mean Kane energy of 1 eV.", "The polarisations' onsets lie close together: their spread, from where one reaches 1 per μm to where all do, is 0.04 eV.", "Up to 10 eV, the mean ε₂, smoothed by 0.1 eV, has peaks of 1.2 at 3.4 eV, 0.34 at 4.8 eV and 7.3 at 9.4 eV.", "Sunlight (AM1.5G) offers 1.2 mA/cm² above the band gap of 3.15 eV, of which a film 500 nm thick on a mirror, with no reflection at its front, absorbs 1.1. With only the radiative loss of a perfect absorber with that gap, a film's efficiency would be 2.9%. That is as uncertain as the absorption near the edge.", "The shift exceeds the gap that it corrects, so the strength of the absorption near the edge is uncertain. Where that absorption is strong, the index is uncertain too, even at long wavelengths. In a magnet one shift for all transitions is crude, and those within an ion's own shell, which colour many such crystals, are missing. Its magnetic order, with its orbitals, has less symmetry than the given structure, and so adds to any difference between polarisations. Domains, or warmth, would average that part out. With Np, spin–orbit coupling could lower the edge by anything from almost nothing to about 1.2 eV, and no value from this spectrum is corrected for that. If p, d or f levels of Np form a band edge, spin–orbit coupling mixes them, which can brighten a weak or forbidden transition, though not one that parity forbids. r²SCAN misplaces the f levels of Np, so the transitions from or to them are unreliable.", "The order of its spins splits polarisations that the given structure makes alike, so the spread of the onsets is unsure, and the birefringence may owe something to that order.", "The remaining notes are on the crystal's structure and ground state.", "In its magnetic order, a distortion strains the crystal by up to 0.4% and shifts atoms by up to 0.02 Å, which is averaged out in the structure that is given.", "The ground state's band edges weren't searched for again with spin–orbit coupling, so its gap with that may be too wide."]}, "run_times": {"this_property": ["HSE06 single point with band energies, 2 runs (40 atoms, 16 k-points, bands at 3 k-points, spin-polarised): 20 to 25 min each on 32 vCPUs (Intel Xeon).", "PBEsol+U single point, 2 runs (40 atoms, 4 k-points, spin-polarised): 35 to 65 s each on 4 vCPUs (Intel Xeon).", "PBEsol+U search for the lowest filling of the orbitals (40 atoms, 4 k-points, spin-polarised, light settings): 10 min on 4 vCPUs (Intel Xeon).", "r²SCAN single point with independent-particle optics, 2 runs (40 atoms, 63 k-points, spin-polarised): 4.1 min (1 k-point for the optics, 166 empty bands) and 2.9 h (250 empty bands, k·p interpolation between the k-points) on 16 vCPUs (Intel Xeon).", "Together these used 72 vCPU-hours."]}}